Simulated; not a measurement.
{"formula": "Bi4Si3O12", "space_group": "I-43d", "property": "Pockels effect", "method": {"name": "r²SCAN perturbation theory for χ⁽²⁾, the Raman tensors, the Born charges and the vibrations at Γ, in a clamped cell at 0 K and at low optical frequency", "program": "The DFT code, with our own scripts for combining those by Veithen, Gonze and Ghosez's formula", "known_error": "In our tests on ten bulk crystals with gaps over 1.5 eV in r²SCAN, a main entry was typically 16% from the measured one and 0.6 to 1.3 times it, but three or four times off against films of AlN and GaN, and other entries were rougher."}, "notes": ["r is in Voigt's notation, with x, y and z along a, b and c. Symmetry gives the entries that aren't listed, and all change sign in the inverted crystal.", "Each largest value is over all polarisations of the light and directions of the field. The field's sense, which isn't given, is the one that makes r positive, and its parts' signs follow that.", "A field E changes the refractive index n by −n³rE/2.", "A direction in square brackets is a lattice vector's.", "The tests that give the known error had no compound of Bi.", "The values leave out spin–orbit coupling.", "The remaining notes are on the crystal's structure and ground state.", "With spin–orbit coupling a gap in r²SCAN is usually too narrow, so it needn't be nearer the real one than the gap without."], "caution": "The crystal's structure or ground state is in some doubt; see the notes after the results.", "structure": {"cell": {"a": 10.311}, "sites": [["Bi", "16c", 0.0839, 0.0839, 0.0839], ["Si", "12a", 0.375, 0, 0.25], ["O", "48e", 0.038, 0.1179, 0.6903]], "relaxed_in": "r²SCAN", "starting_structure": "a measured one from the Crystallography Open Database"}, "values": {"largest_r_pm_per_V": 0.48, "largest_n3r_pm_per_V": 3.73, "largest_n3r_over_the_permittivity_along_the_field_pm_per_V": 0.24, "of_the_largest_r": {"light_polarised": "along [111]", "field": "along [111]", "electrons_part_pm_per_V": 0.39, "ions_part_pm_per_V": 0.09, "clamped_permittivity_along_the_field": 15.6, "vibrations_that_give_most": [{"frequency_cm-1": 170, "part_pm_per_V": 0.5, "kinetic_energy": "66% on O, 18% on Bi and 16% on Si"}, {"frequency_cm-1": 66, "part_pm_per_V": -0.44, "kinetic_energy": "90% on Bi"}, {"frequency_cm-1": 107, "part_pm_per_V": 0.28, "kinetic_energy": "94% on Bi"}]}, "r_pm_per_V": {"r41": -0.41}, "electrons_parts_pm_per_V": {"r41": -0.34}, "ions_parts_pm_per_V": {"r41": -0.08}, "refractive_index": 1.985}, "measured": ["Measured: refractive index 2.05 (at 589 nm).", "Measured: refractive index 2.05 (eulytine, at 589 nm)."], "ground_state": {"method": "r²SCAN", "program": "dft", "energy_above_hull_meV_per_atom": 0, "magnetic_order": "none"}, "notes_on_the_results": {"notes": ["The electrons' response keeps r²SCAN's own gap, which is about 4.7 eV on its k-mesh, though a mesh can miss the band edges. The cell is clamped, as above its acoustic resonances, so the part that a piezoelectric strain adds is left out.", "The product n³r is largest for about the same light and field as r.", "The ratio of n³r to the clamped permittivity along the field is largest for about the same light and field as r.", "The remaining notes are on the crystal's structure and ground state.", "The ground state's band edges weren't searched for again with spin–orbit coupling, so its gap with that may be too wide.", "Without spin–orbit coupling, a wide gap in r²SCAN of an oxide of Bi is typically within about 10% of the measured edge of absorption."]}, "run_times": {"this_property": ["r²SCAN DFPT Raman tensors and χ⁽²⁾ with their ground state (38 atoms, 2×2×2 k-mesh, 4×4×4 k-mesh for the field's response in a reduced basis): 85 min on 16 vCPUs (Intel Xeon).", "r²SCAN DFPT Γ-point phonons, permittivity and Born charges with their ground state (38 atoms, 3×3×3 k-mesh): 90 s on one H100 GPU.", "Together these used 23 vCPU-hours and 90 s of an H100."]}}